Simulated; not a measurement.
{"material": "amorphous As₁₆S₈₄", "nominal_atomic_percent": {"As": 16.0, "S": 84.0}, "how_its_cells_were_made": "A learned potential (a NEP) cooled 6 melts of about 100 atoms (starting temperature 1200 K) at 0.7 K/ps, under 0.3 GPa, and another, PET-MAD, annealed them. VASP, in r²SCAN+rVV10 without spin, then relaxed each glass's atoms and volume at 0 K. The melts were cooled under a load, which was chosen to bring six trial glasses near their measured densities. So fast a quench leaves more disorder than a real glass has, and the composition may really crystallise or unmix.", "cell": "Number 6 of 6. One cell's values scatter about the glass's.", "atoms_in_the_cell": {"As": 16, "S": 84}, "structure": {"method": "A learned potential's quench, last relaxed in r²SCAN+rVV10 by our DFT code.", "cubic_cell_side_angstrom": 14.076, "positions_angstrom": {"As": [[1.94, 9.52, 6.73], [4.55, 10.26, 2.16], [10.47, 7.93, 6.51], [10.67, 10.24, 13.57], [5.29, 7.21, 9.75], [9.85, 3.21, 1.24], [12.78, 5.57, 6.2], [14.07, 0.95, 4.9], [12.71, 4.6, 11.26], [4.29, 11.82, 5.27], [14.07, 10.08, 9.14], [0.61, 0.14, 8.24], [8.78, 8.27, 2.94], [7.92, 12.33, 6.8], [12.72, 7.43, 12.7], [7.81, 1.37, 13.92]], "S": [[8.7, 0.21, 10.57], [4.04, 12.75, 9.76], [9.32, 10.16, 9.01], [9.18, 10.34, 2.07], [6.28, 13.63, 7.65], [5.56, 13.16, 13.61], [0.94, 9.69, 13.58], [10.02, 5.01, 7.61], [12.29, 13.12, 13.32], [0.19, 13.38, 2.0], [13.53, 13.13, 9.88], [11.69, 10.2, 11.45], [8.2, 13.57, 4.88], [7.2, 3.07, 4.4], [1.98, 3.14, 8.43], [10.85, 2.13, 12.25], [4.47, 1.96, 10.28], [13.32, 3.19, 2.5], [10.32, 10.12, 7.18], [9.25, 8.02, 11.89], [0.26, 11.02, 7.08], [5.45, 8.46, 3.28], [2.77, 4.01, 1.1], [13.19, 5.32, 13.38], [12.51, 2.5, 4.26], [12.3, 6.72, 10.59], [10.26, 11.16, 3.62], [1.82, 8.76, 8.87], [0.41, 2.16, 9.3], [9.12, 1.14, 1.76], [9.78, 13.53, 7.5], [0.94, 5.67, 6.59], [4.44, 7.47, 6.63], [2.68, 13.46, 5.28], [3.64, 1.1, 5.85], [6.83, 12.06, 0.73], [4.0, 9.15, 12.01], [0.71, 8.26, 12.13], [12.94, 0.43, 6.78], [13.56, 10.09, 3.39], [6.16, 7.75, 7.71], [1.55, 3.72, 6.49], [2.63, 5.25, 13.55], [5.61, 0.96, 0.38], [5.99, 11.95, 2.61], [4.86, 4.27, 7.21], [7.17, 6.0, 10.46], [11.73, 9.85, 4.25], [6.04, 12.53, 9.42], [6.83, 7.7, 1.96], [0.89, 11.78, 10.43], [3.84, 0.22, 11.15], [11.0, 5.88, 2.64], [6.33, 2.48, 11.03], [11.96, 4.47, 8.07], [7.76, 1.88, 9.71], [13.3, 13.17, 3.79], [9.66, 4.43, 3.2], [9.64, 6.91, 8.34], [9.98, 7.14, 1.38], [12.98, 0.29, 0.7], [2.15, 4.92, 2.85], [5.68, 9.16, 10.84], [12.71, 7.71, 6.91], [13.75, 8.29, 2.22], [4.67, 5.64, 5.69], [4.5, 6.07, 13.21], [10.51, 4.03, 11.55], [10.23, 13.78, 5.47], [3.84, 10.72, 7.17], [7.52, 2.49, 6.37], [4.01, 2.17, 4.13], [0.09, 5.06, 2.73], [6.9, 4.15, 7.44], [4.48, 8.07, 13.71], [8.58, 9.79, 12.8], [3.03, 10.62, 3.79], [10.34, 12.5, 13.73], [10.64, 0.85, 10.63], [5.94, 1.7, 3.58], [10.51, 11.32, 10.19], [1.4, 8.64, 1.24], [7.85, 3.6, 0.16], [7.78, 6.62, 12.29]]}}, "density": {"method": "The volume that VASP's r²SCAN+rVV10 gave after the learned potential's quench.", "known_error": "It was about 4% under the measured density in 32 chalcogenide glasses and films.", "g_per_cm3": 2.32}, "thermal_conductivity": {"method": "Calculated by the harmonic theory of Allen and Feldman, in r²SCAN+rVV10 without spin, by our plane-wave PAW DFT code. That relaxed the cell's atoms again at its volume, to 0.003 eV/Å, and found its force constants by perturbation theory, at 300 eV and Γ. They were interpolated to 4×4×4 wavevectors, with the long-ranged forces of the Born charges. A mode's diffusivity sums its couplings to the others by the heat flux, and we gave that sum's delta function a Gaussian's standard deviation of 0.6 meV, which is four spacings of the lower half of the modes. The modes have Bose–Einstein statistics, and the structure is frozen at every temperature. Anharmonicity, the long free paths of sound waves, any electrons' heat and a film's interfaces are left out.", "known_error": "It usually reads low, and it failed its check on changes. For about 35 chalcogenide glasses and films at room temperature, it gave a median of about 0.75 of the measured value, and 0.6 to 1.15 for eight in ten. Most bulk selenides read about 0.7, as did Ge₂Sb₂Te₅, the best-measured film, while one laboratory's films and two Te-rich glasses mostly read high. It followed the changes among bulk Ge–Ga–Se glasses, but among like tellurides it did worse than assuming none. Other temperatures are unchecked, and many such glasses soften or crystallise below 600 K.", "at_300_k_w_per_m_k": 0.154, "along_x_y_and_z_at_300_k_w_per_m_k": [0.136, 0.178, 0.147], "by_temperature_w_per_m_k": {"100 K": 0.137, "150 K": 0.146, "200 K": 0.15, "250 K": 0.152, "300 K": 0.154, "400 K": 0.155, "500 K": 0.156, "600 K": 0.156}}, "dielectric_response": {"method": "Perturbation theory in r²SCAN+rVV10 by our DFT code, on one shifted k-point, with the ions' part from the harmonic modes at Γ. One soft mode can dominate that part in a cell.", "known_error": "These weren't checked against measurements, and defect levels in a quenched cell's gap can inflate them. In 99 chalcogenide cells the electronic constant was a median 6% above that of a method in VASP, and the static one 9%.", "electronic_dielectric_constant": 4.93, "static_dielectric_constant": 5.83, "mean_born_charges_e": {"As": 1.71, "S": -0.33}}, "run_times": ["r²SCAN+rVV10 relaxation, perturbation theory with a field and Allen–Feldman sums in our DFT code (100 atoms): 716 s on 16 vCPUs (AMD EPYC)."]}